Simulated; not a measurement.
{"formula": "CdPdPt2O6", "space_group": "Cmmm", "property": "band gap under pressure", "method": {"name": "r²SCAN, from cells of slightly less and more volume with the shape and atoms relaxed, at 0 K", "program": "dft", "known_error": "In our tests of r²SCAN on nine mostly stiff crystals without moments, the gap's dE/d ln V was on average 1.0 eV from the measured one and its dE/dP 7 meV per GPa, though a soft crystal's error per GPa can be many times that."}, "notes": ["The slopes leave out spin–orbit coupling, which can change them.", "The remaining notes are on the crystal's structure and ground state.", "The gap of an oxide of Zn, Cd, In or tetravalent Sn in r²SCAN is often half the real one."], "structure": {"cell": {"a": 7.217, "b": 10.22, "c": 3.168}, "sites": [["Cd", "2a", 0, 0, 0], ["Pd", "2b", 0.5, 0, 0], ["Pt", "4f", 0.25, 0.25, 0.5], ["O", "4j", 0, 0.1628, 0.5], ["O", "8p", 0.2065, 0.37, 0]], "relaxed_in": "r²SCAN", "starting_structure": "a calculated one from the Open Quantum Materials Database"}, "values": {"gap_slope_with_pressure_meV_per_GPa": 15.2, "gap_slope_with_log_volume_eV": -3.23, "least_direct_gap_slope_with_log_volume_eV": -3.29, "hydrostatic_bulk_modulus_GPa": 213}, "ground_state": {"method": "r²SCAN", "program": "dft", "energy_above_hull_meV_per_atom": 0, "band_gap_eV": 0.77, "band_gap_with_spin_orbit_eV": 0.83, "magnetic_order": "none"}, "notes_on_the_results": {"notes": ["With 2% less and more volume (steps of 0.02 in ln V), and the shape and atoms relaxed, the pressure changes by +4.45 and −4.06 GPa, which is a bulk modulus of 213 GPa. Each 1% of volume changes a by 0.31%, b by 0.29% and c by 0.40%.", "The r²SCAN gap changes by +66 meV when squeezed and by −64 meV when stretched, so dE/d ln V is −3.23 eV and dE/dP is 15.2 meV per GPa.", "The least direct gap changes by +67 meV when squeezed and by −64 meV when stretched, so its dE/d ln V is −3.29 eV and its dE/dP is 15.5 meV per GPa."]}, "run_times": {"this_property": ["r²SCAN relaxation in a fixed cell, 6 runs (10 atoms, 300 k-points): from 6 s (1 step) to 14 s (4 steps) on 16 vCPUs (Intel Xeon), summing to 48 s.", "r²SCAN single point with band energies, 3 runs (10 atoms, 180 k-points): from 14 s to 16 s (both of those: bands at 61 k-points) on 4 vCPUs (Intel Xeon), summing to 44 s.", "Together these used 16 vCPU-minutes."]}}